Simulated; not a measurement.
{"series": "Loss of a proton from Ba(II) with 1 × L, at a net charge of 0", "what_changes": "the ligand L", "about": "These values are gathered from the members' own records, and the series may have further members that aren't given here. A pair of members is compared in the methods that have both. The methods disagree on it if two put it in opposite orders, each by more than any stated margin, and it's otherwise too close to tell if one is within that margin. Signs are counted likewise. A percentage is null where the mean size is within the margin. Agreement between methods doesn't show that they're right.", "quantities": [{"quantity": "pKa, with 12 outer waters", "methods_and_checks": ["Single points in def2-TZVPD and SMD water, with any CCSD(T) in a local approximation (DLPNO) and near its basis limit, on B3LYP-D4's structures and vibrations of the lowest forms that a learned potential proposed, at 25 °C. Any CCSD(T) has ωB97M-V's outer waters. All methods share their arrangements, which scatter by about 6 kJ/mol a solute, so small differences between members may be chance. Against 183 pKa values of complexes and oxoacids that were measured, or follow from measured constants, ωB97M-V's values with 12 outer waters were 1.6 powers of ten off on average (26% of their mean size), with a mean error of −0.3. The other methods' average misses were: PBE0-D3(BJ) 2.2, r²SCAN-D4 2.6, CCSD(T) 2.1 (on 81). Between like-charged cases that differ only in the ion or the ligand, the 1548 changes were off by 55% of their measured mean size, and 90% of the 1221 of a power of ten or more had the right sign. Within one oxidation state, the 563 changes were off by 80% of their measured mean size, and 85% of the 362 of a power of ten or more had the right sign. The check of ωB97M-V, whose marks were 2 powers of ten, 50% and 85%, was missed. "]}, {"quantity": "pKa, with no outer waters", "methods_and_checks": ["Single points in def2-TZVPD and SMD water, with any CCSD(T) in a local approximation (DLPNO) and near its basis limit, on B3LYP-D4's structures and vibrations of the lowest forms that a learned potential proposed, at 25 °C. Each species' form was chosen by ωB97M-V, allowing for outer waters, and so needn't be its lowest without them, or in another method. Against 184 pKa values of complexes and oxoacids that were measured, or follow from measured constants, ωB97M-V's values with no outer waters were 3.7 powers of ten off on average (61% of their mean size), with a mean error of −1.6. The other methods' average misses were: PBE0-D3(BJ) 3.7, r²SCAN-D4 3.6, LC-ωPBE-D3(BJ) 3.8, CCSD(T) 4.3 (on 98). Between like-charged cases that differ only in the ion or the ligand, the 1583 changes were off by 91% of their measured mean size, and 87% of the 1256 of a power of ten or more had the right sign. Within one oxidation state, the 564 changes were off by 118% of their measured mean size, and 85% of the 363 of a power of ten or more had the right sign. The check of ωB97M-V, whose marks were 2 powers of ten, 50% and 85%, was missed. "], "members": [{"member": "1-hydroxyethane-1,1-diphosphonate", "note": "[Ba(C₂H₆O₇P₂)(H₂O)₇] ⇌ [Ba(C₂H₅O₇P₂)(H₂O)₆]⁻ + H₂O + H⁺.", "ωB97M-V": 7.2, "PBE0-D3(BJ)": 9.9, "r²SCAN-D4": 9.0, "LC-ωPBE-D3(BJ)": 9.4}, {"member": "L-tartrate", "note": "[Ba(C₄H₄O₆)(H₂O)₆] ⇌ [Ba(C₄H₄O₆)(OH)(H₂O)₅]⁻ + H⁺.", "ωB97M-V": 16.3, "PBE0-D3(BJ)": 17.8, "r²SCAN-D4": 16.0, "LC-ωPBE-D3(BJ)": 19.5}, {"member": "catecholate", "note": "[Ba(C₆H₄O₂)(H₂O)₆] + H₂O ⇌ [Ba(C₆H₄O₂)(OH)(H₂O)₆]⁻ + H⁺.", "ωB97M-V": 16.4, "PBE0-D3(BJ)": 18.3, "r²SCAN-D4": 16.4, "LC-ωPBE-D3(BJ)": 19.4}, {"member": "citrate", "note": "[Ba(C₆H₆O₇)(H₂O)₈] ⇌ [Ba(C₆H₅O₇)(H₂O)₅]⁻ + 3 H₂O + H⁺.", "ωB97M-V": 0.7, "PBE0-D3(BJ)": 2.9, "r²SCAN-D4": 3.3, "LC-ωPBE-D3(BJ)": 1.2}, {"member": "malonate", "note": "[Ba(C₃H₂O₄)(H₂O)₈] ⇌ [Ba(C₃H₂O₄)(OH)(H₂O)₅]⁻ + 2 H₂O + H⁺. Its record lists a doubt.", "ωB97M-V": 15.5, "PBE0-D3(BJ)": 17.8, "r²SCAN-D4": 17.3, "LC-ωPBE-D3(BJ)": 17.7}, {"member": "oxalate", "note": "[Ba(C₂O₄)(H₂O)₈] ⇌ [Ba(C₂O₄)(OH)(H₂O)₆]⁻ + H₂O + H⁺.", "ωB97M-V": 16.0, "PBE0-D3(BJ)": 17.6, "r²SCAN-D4": 16.6, "LC-ωPBE-D3(BJ)": 18.2}], "agreement": {"margin": 0.5, "all methods": {"on_each_member's_sign": {"agree": 6, "disagree": 0}, "on_each_pair's_order": {"agree": 9, "disagree": 3, "too_close_to_tell": 3}}, "PBE0-D3(BJ) against ωB97M-V": {"on_each_member's_sign": {"agree": 6, "disagree": 0}, "on_each_pair's_order": {"agree": 9, "disagree": 0, "too_close_to_tell": 6}, "mean_difference": 2.03, "mean_absolute_difference_as_percent_of_the_mean_size": 16.9, "mean_absolute_difference_in_changes_between_members_as_percent_of_their_mean_size": 7.9}, "r²SCAN-D4 against ωB97M-V": {"on_each_member's_sign": {"agree": 6, "disagree": 0}, "on_each_pair's_order": {"agree": 9, "disagree": 2, "too_close_to_tell": 4}, "mean_difference": 1.08, "mean_absolute_difference_as_percent_of_the_mean_size": 9.8, "mean_absolute_difference_in_changes_between_members_as_percent_of_their_mean_size": 19.8}, "LC-ωPBE-D3(BJ) against ωB97M-V": {"on_each_member's_sign": {"agree": 6, "disagree": 0}, "on_each_pair's_order": {"agree": 11, "disagree": 0, "too_close_to_tell": 4}, "mean_difference": 2.22, "mean_absolute_difference_as_percent_of_the_mean_size": 18.4, "mean_absolute_difference_in_changes_between_members_as_percent_of_their_mean_size": 15.0}}}]}